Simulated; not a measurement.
{"formula": "NdPt4Ge12", "space_group": "Im-3", "property": "relaxed structure and formation energy", "method": {"name": "r²SCAN", "program": "our DFT code", "known_error": "On compounds of trivalent lanthanides with 4f in the core in our tests, it missed measured volumes by 1.5% and five formation enthalpies by 0.1 eV per atom on average. Its competing phases and elements may have used any of our builds. Put on one zero, their energies agreed within 0.13 meV per atom in nine of ten, but about one magnetic run in fifty ended in another state."}, "notes": ["A learned potential took the relaxation's first steps, and DFT finished it. No distortion of lower symmetry was looked for, except any that an order of spins or orbitals brings, so the crystal may be unstable against one.", "The values with spin–orbit coupling rest on a further run, with no atom moved. All the others leave it out. In our tests on six compounds, our DFT code and VASP differed by 0.01 eV per atom on average in the coupling's effect on the formation energy. The coupling's change in the states at the Fermi level is from a coarse mesh of k-points, which in our tests left it up to 0.06 per eV per atom off.", "The hull is built from a list of measured and predicted phases of these elements, in the same method. Most of those were relaxed by a learned potential and then loosely by DFT, which in a few left the potential's cell as it was.", "The states at the Fermi level are averaged over about 0.1 eV.", "The formation energy is relative to double hcp Nd, fcc Pt and diamond Ge.", "Our list of phases has no other structure of this formula, so none was compared.", "Nd is calculated as trivalent, with its 4f electrons held in the core, so their moment and levels are left out. Its PAW file is pslibrary's, regenerated with an added f projector that was set by agreement with VASP.", "Holding 4f in the core leaves false steps in formation energy from one lanthanide to the next. The energy above the hull mostly cancels these steps. A frozen 4f shell overstates the lanthanides' contraction.", "Its values with spin–orbit coupling are our DFT code's without it, plus the changes that VASP finds in r²SCAN, since our DFT code can't add it with our PAW files that hold 4f electrons in the core."], "values": {"formation_energy_eV_per_atom": -0.385, "energy_above_hull_meV_per_atom": 31, "band_gap_eV": 0.0, "states_at_fermi_level_per_eV_per_atom": 0.53, "unenhanced_sommerfeld_coefficient_mJ_per_K2_per_mol_of_atoms": 1.25, "density_g_per_cm3": 9.23, "volume_Å3_per_atom": 19.02, "magnetic_order_without_4f_moments": "none", "formation_energy_with_spin_orbit_eV_per_atom": -0.371, "band_gap_with_spin_orbit_eV": 0.0, "states_at_fermi_level_with_spin_orbit_per_eV_per_atom": 0.54, "dimensions_of_bonding": 3, "is_polar": false, "nearest_neighbours_Å": {"Pt–Ge": 2.5, "Nd–Ge": 3.33}, "neighbours": {"Nd": "12 Ge at 3.33 Å", "Pt": "6 Ge at 2.50 Å [octahedron, angles 82 to 98°]", "Ge": "2 Pt at 2.50 Å, 2 Ge at 2.51 and 2.60 Å and 1 Nd at 3.33 Å [4 more Ge at 3.27 Å]"}, "shortest_distances_of_other_pairs_Å": {"Nd–Pt": 3.74}, "lowest_mixture_of_other_formulas": [{"formula": "Ge", "share_of_atoms": 0.412}, {"formula": "Pt2Ge3", "space_group": "Pnma", "share_of_atoms": 0.294, "formation_energy_eV_per_atom": -0.408, "structure_is_from": "the Materials Project"}, {"formula": "NdPt2Ge2", "space_group": "P2_1/c", "share_of_atoms": 0.294, "formation_energy_eV_per_atom": -1.007, "structure_is_by_analogy": true}], "energy_above_that_mixture_meV_per_atom": 31}, "structure": {"cell": {"a": 8.647}, "sites": [["Nd", "2a", 0, 0, 0], ["Pt", "8c", 0.25, 0.25, 0.25], ["Ge", "24g", 0, 0.1505, 0.3546]], "relaxed_in": "r²SCAN", "before_relaxation": {"source": "a calculated one from the Materials Project", "space_group": "Im-3", "cell": {"a": 8.726}, "sites": [["Nd", "2a", 0, 0, 0], ["Pt", "8c", 0.25, 0.25, 0.25], ["Ge", "24g", 0, 0.1508, 0.354]]}}, "measured": ["The measured magnetic order is antiferromagnetic, down to 0.48 K, by magnetic susceptibility, on a polycrystal (Nicklas et al., arXiv:1007.3844, 2010). The calculation holds the 4f electrons of Nd in the core, and so leaves out their moments.", "The measured Néel temperature is 0.67 K, by specific heat, on a polycrystal (Nicklas et al., arXiv:1007.3844, 2010). The calculation holds the 4f electrons of Nd in the core, and so leaves out their moments.", "A real order can be non-collinear, or repeat over a longer distance than any of the few arrangements that are calculated."], "notes_on_the_results": {"notes": ["The relaxed crystal is itself among the listed phases, one from the Materials Project, and the Materials Project or the COD lists a sample in its space group.", "No moments survive from a start with parallel spins."]}, "run_times": {"relaxation_and_ground_state": ["The learned potential PET-OMat, first guess at the structure, which DFT may not use (17 atoms): 6 s on 4 vCPUs (AMD EPYC).", "Our DFT code, r²SCAN single point, 4 runs (17 atoms): from 10 s (5×5×5 k-mesh, light settings) to 25 s (256 k-points) on 4 vCPUs (AMD EPYC), summing to 67 s.", "Our DFT code, r²SCAN relaxation (17 atoms, 5×5×5 k-mesh, 5 steps): 10 s on 16 vCPUs (AMD EPYC).", "Our DFT code, r²SCAN single point with band energies (17 atoms, 6×6×6 k-mesh, bands at 59 k-points): 18 s on 16 vCPUs (AMD EPYC)."]}}